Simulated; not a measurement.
{"formula": "PtGaSb", "space_group": "F-43m", "property": "orbital make-up of the electronic states", "method": {"name": "r²SCAN, with Löwdin's projections of the states", "program": "our DFT code", "known_error": "In our tests on 61 crystals, our DFT code and VASP agreed within 0.05 eV on a centre and 1 point on a share nine times in ten, but another choice of orbitals often changes a share by 10 to 60% of itself, and typically moves a centre by 0.1 eV, or by 0.3 for an early metal's d and 0.7 for a metal's p."}, "notes": ["Our DFT code projects the states on free atoms' orbitals, made orthogonal by Löwdin's method, and our own script averages over energy, so counts and shares are approximate.", "A shell's centre is the mean energy of the middle 80% of its filled states, over all its element's atoms, and its marks are the means around their 10% and 90% points. Its count includes its share of the bonds, so a formally empty shell has one too.", "Energies are from the Fermi level, and states are counted down to −12 eV, or −17 for Ga 4s, Ga 4p, Sb 5s and Sb 5p. A shell may have gaps between its marks, so its centre is a mean and needn't be a level. Weight in a distant band can pull a mark far out, and the centre too.", "Densities of states are of both spins, and are converged to about 5%, except beside narrow peaks and in dips. Those at the Fermi level are averaged over about 0.1 eV, so beside a steep edge they take in its tail.", "The rest of the states lies in shells that aren't named, such as most elements' outer s, or in no orbital, as between the atoms. Most metals' empty p shells aren't projected on, so their neighbours' counts and shares take in part of that weight.", "These states are calculated without spin–orbit coupling, which would split Pt 5d and Sb 5p."], "structure": {"cell": {"a": 6.26}, "sites": [["Pt", "4a", 0, 0, 0], ["Ga", "4c", 0.25, 0.25, 0.25], ["Sb", "4d", 0.75, 0.75, 0.75]], "relaxed_in": "r²SCAN", "starting_structure": "a calculated one from the Open Quantum Materials Database"}, "values": {"filled_shells": {"Pt 5d": {"electrons_per_atom": 9.0, "centre_eV": -4.37, "lower_mark_eV": -6.3, "upper_mark_eV": -2.5}, "Ga 4s": {"electrons_per_atom": 1.3, "centre_eV": -6.58, "lower_mark_eV": -9.8, "upper_mark_eV": -1.5}, "Ga 4p": {"electrons_per_atom": 2.0, "centre_eV": -4.67, "lower_mark_eV": null, "upper_mark_eV": -1.1}, "Sb 5s": {"electrons_per_atom": 1.6, "centre_eV": -10.04, "lower_mark_eV": -12.1, "upper_mark_eV": -2.8}, "Sb 5p": {"electrons_per_atom": 3.1, "centre_eV": -4.5, "lower_mark_eV": -8.0, "upper_mark_eV": -1.1}}, "states_at_the_fermi_level_per_eV_per_atom": 0.31, "mean_states_per_eV_per_atom_in_ranges_from_the_fermi_level": {"−1.5 to 0 eV": 0.3, "−0.3 to 0 eV": 0.28, "0 to 0.3 eV": 0.36, "0 to 1.5 eV": 0.41}, "shares_at_the_fermi_level_percent": {"Sb 5p": 28, "Pt 5d": 24, "Ga 4p": 17, "Ga 4s": 17, "Sb 5s": 9, "the rest": 6}, "states_at_the_fermi_level_per_eV_per_atom_of_its_element": {"Pt 5d": 0.23, "Ga 4s": 0.16, "Ga 4p": 0.16, "Sb 5s": 0.079, "Sb 5p": 0.26}}, "ground_state": {"method": "r²SCAN", "program": "our DFT code", "energy_above_hull_meV_per_atom": 139, "magnetic_order": "none"}, "notes_on_the_results": {"notes": ["Part of Ga 4p lies far down, among the s bands, which pull its lower mark down to −10.9 eV, so that isn't given as a value.", "Within 1.5 eV of the Fermi level the density of states, per eV and atom and averaged over about 0.1 eV, is highest (0.51) at +0.75 eV. It stays above half of that from −0.38 to +1.43 eV. Within 1.5 eV of the Fermi level it is lowest (0.22) at the upper end of that range."]}, "run_times": {"this_property": ["Our DFT code, r²SCAN single point with density of states (3 atoms, 10×10×10 k-mesh, 18×18×18 k-mesh for the density of states): 9 s on 4 vCPUs (AMD EPYC)."]}}